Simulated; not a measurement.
{"material": "amorphous Ta₀.₈Ge₀.₂O₂.₄ on 4H-SiC", "family": "amorphous insulators on GaN and silicon carbide", "design": {"channel": "4H-SiC", "host": "Ta", "guest": "Ge", "share": 0.2, "nitrogen": 0}, "what": "one periodic stack of amorphous Ta₀.₈Ge₀.₂O₂.₄ and 4H-SiC(0001), with two interfaces", "formula": "Ta24C120Ge6H24O84Si120", "method": "Quenched from the melt with the learned potential PET-MAD, and partly relaxed in r²SCAN with the channel's inner planes held. The barriers use this stack's line-up, HSE06 edges for the channel, and dielectric-dependent PBE0 edges for the vibrating glass. The channel is two mirrored halves, whose backs are capped with hydrogen and face each other across a gap.", "check_against_measurements": {"summary": "Barriers for holes were compared with 18 photoemission values from three groups, mostly of simple oxides on GaN. A change of insulator within one group's values was 0.63 eV off, against 1.03 eV for predicting no change, but among the metal oxides alone it was hardly better than predicting no change. Barriers for electrons failed the same check (1.6 eV off, no better than no change), and oxynitrides, the interface's own dipole and the other properties are unchecked.", "properties": {"barrier for holes": {"bar": "missed, with an error in a change of 0.63 eV, where 0.5 was allowed and predicting no change gives 1.03", "least_change_taken_as_resolved": "0.65 eV"}}, "failed": {"barrier for electrons": "an error in a change of 1.63 eV, against a bar of 0.50 and 1.60 for predicting no change"}}, "known_limit": "Against 12 measured cases on GaN and SiC, ten of this method's conduction edges were within about 0.8 eV, as often high as low. MgO's was about 3 eV too low, and that of an oxide of Al and Ti 1.5 eV too high. So a change in the barrier for electrons between insulators was no better than predicting none.", "caveats": ["By our own rule, a cell is partly crystallised if its cations' strongest Bragg peak is over half a perfect crystal's. Glassy ones have 0.15 to 0.4 of it, and some lie between.", "The hybrid's gaps of these glasses can miss those of real films by about 2 eV either way. Silica's is 9.9 eV against a measured 8.9 (Afanas'ev and Stesmans, 2000), and MgO's barriers on GaN are 2.3 eV for holes and 0.1 for electrons, against a measured 1.2 and 2.8 (Supardan and colleagues, 2019)."], "quench_ps": 13.8, "partly_crystallised": false, "strongest_bragg_peak_of_the_cations": 0.256, "barriers_ev": {"electrons": 0.723, "holes": 1.929}, "r2scan_gap_at_one_k_point_ev": 2.962, "largest_force_left_ev_angstrom": 0.13, "structure_from_learned_potential": {"lattice_angstrom": [[9.228, 5.328, 0.0], [-9.228, 5.328, 0.0], [0.0, 0.0, 46.48]], "sites_fractional": [["Si", 0.9991, 0.5027, 0.5886], ["Si", 0.1659, 0.8403, 0.5885], ["Si", 0.9994, 0.008, 0.5902], ["Si", 0.1652, 0.3379, 0.589], ["Si", 0.3281, 0.6716, 0.5905], ["Si", 0.3348, 0.1774, 0.5896], ["Si", 0.5018, 0.5069, 0.5887], ["Si", 0.6648, 0.8349, 0.5896], ["Si", 0.502, 0.0077, 0.5905], ["Si", 0.6645, 0.3367, 0.5902], ["Si", 0.8304, 0.6718, 0.5893], ["Si", 0.8317, 0.1707, 0.5898], ["C", 0.1643, 0.6717, 0.5752], ["C", 0.3344, 0.0073, 0.5769], ["C", 0.1661, 0.1712, 0.5758], ["C", 0.3323, 0.5053, 0.5769], ["C", 0.4979, 0.8373, 0.5773], ["C", 0.5015, 0.3397, 0.5755], ["C", 0.6655, 0.671, 0.5748], ["C", 0.8315, 0.0039, 0.5765], ["C", 0.6679, 0.1721, 0.5762], ["C", 0.8317, 0.5034, 0.5767], ["C", 0.9988, 0.8402, 0.5767], ["C", 0.9979, 0.3353, 0.5756], ["Si", 0.1664, 0.6675, 0.5352], ["Si", 0.3338, 0.0014, 0.5358], ["Si", 0.1665, 0.1672, 0.5354], ["Si", 0.3331, 0.501, 0.5357], ["Si", 0.4994, 0.8339, 0.5361], ["Si", 0.5005, 0.3344, 0.5353], ["Si", 0.6664, 0.6672, 0.535], ["Si", 0.833, 0.0006, 0.5357], ["Si", 0.6672, 0.1676, 0.5356], ["Si", 0.8327, 0.5003, 0.5357], ["Si", 0.9996, 0.8347, 0.5356], ["Si", 0.9993, 0.3332, 0.5352], ["C", 0.1667, 0.5, 0.522], ["C", 0.3333, 0.8333, 0.522], ["C", 0.1667, 1.0, 0.522], ["C", 0.3333, 0.3333, 0.522], ["C", 0.5, 0.6667, 0.522], ["C", 0.5, 0.1667, 0.522], ["C", 0.6667, 0.5, 0.522], ["C", 0.8333, 0.8333, 0.522], ["C", 0.6667, 1.0, 0.522], ["C", 0.8333, 0.3333, 0.522], ["C", 0.0, 0.6667, 0.522], ["C", 0.0, 0.1667, 0.522], ["Si", 0.1667, 0.5, 0.4813], ["Si", 0.3333, 0.8333, 0.4813], ["Si", 0.1667, 1.0, 0.4813], ["Si", 0.3333, 0.3333, 0.4813], ["Si", 0.5, 0.6667, 0.4813], ["Si", 0.5, 0.1667, 0.4813], ["Si", 0.6667, 0.5, 0.4813], ["Si", 0.8333, 0.8333, 0.4813], ["Si", 0.6667, 1.0, 0.4813], ["Si", 0.8333, 0.3333, 0.4813], ["Si", 0.0, 0.6667, 0.4813], ["Si", 0.0, 0.1667, 0.4813], ["C", 0.1667, 0.6667, 0.4677], ["C", 0.3333, 0.0, 0.4677], ["C", 0.1667, 0.1667, 0.4677], ["C", 0.3333, 0.5, 0.4677], ["C", 0.5, 0.8333, 0.4677], ["C", 0.5, 0.3333, 0.4677], ["C", 0.6667, 0.6667, 0.4677], ["C", 0.8333, 0.0, 0.4677], ["C", 0.6667, 0.1667, 0.4677], ["C", 0.8333, 0.5, 0.4677], ["C", 0.0, 0.8333, 0.4677], ["C", 0.0, 0.3333, 0.4677], ["Si", 0.1667, 0.6667, 0.4271], ["Si", 0.3333, 0.0, 0.4271], ["Si", 0.1667, 0.1667, 0.4271], ["Si", 0.3333, 0.5, 0.4271], ["Si", 0.5, 0.8333, 0.4271], ["Si", 0.5, 0.3333, 0.4271], ["Si", 0.6667, 0.6667, 0.4271], ["Si", 0.8333, 0.0, 0.4271], ["Si", 0.6667, 0.1667, 0.4271], ["Si", 0.8333, 0.5, 0.4271], ["Si", 0.0, 0.8333, 0.4271], ["Si", 0.0, 0.3333, 0.4271], ["C", 1.0, 0.5, 0.4137], ["C", 0.1667, 0.8333, 0.4137], ["C", 0.0, 0.0, 0.4137], ["C", 0.1667, 0.3333, 0.4137], ["C", 0.3333, 0.6667, 0.4137], ["C", 0.3333, 0.1667, 0.4137], ["C", 0.5, 0.5, 0.4137], ["C", 0.6667, 0.8333, 0.4137], ["C", 0.5, 1.0, 0.4137], ["C", 0.6667, 0.3333, 0.4137], ["C", 0.8333, 0.6667, 0.4137], ["C", 0.8333, 0.1667, 0.4137], ["Si", 1.0, 0.5, 0.3729], ["Si", 0.1667, 0.8333, 0.3729], ["Si", 0.0, 0.0, 0.3729], ["Si", 0.1667, 0.3333, 0.3729], ["Si", 0.3333, 0.6667, 0.3729], ["Si", 0.3333, 0.1667, 0.3729], ["Si", 0.5, 0.5, 0.3729], ["Si", 0.6667, 0.8333, 0.3729], ["Si", 0.5, 1.0, 0.3729], ["Si", 0.6667, 0.3333, 0.3729], ["Si", 0.8333, 0.6667, 0.3729], ["Si", 0.8333, 0.1667, 0.3729], ["C", 0.1667, 0.6667, 0.3593], ["C", 0.3333, 0.0, 0.3593], ["C", 0.1667, 0.1667, 0.3593], ["C", 0.3333, 0.5, 0.3593], ["C", 0.5, 0.8333, 0.3593], ["C", 0.5, 0.3333, 0.3593], ["C", 0.6667, 0.6667, 0.3593], ["C", 0.8333, 0.0, 0.3593], ["C", 0.6667, 0.1667, 0.3593], ["C", 0.8333, 0.5, 0.3593], ["C", 0.0, 0.8333, 0.3593], ["C", 0.0, 0.3333, 0.3593], ["H", 0.1667, 0.6667, 0.3363], ["H", 0.3333, 0.0, 0.3363], ["H", 0.1667, 0.1667, 0.3363], ["H", 0.3333, 0.5, 0.3363], ["H", 0.5, 0.8333, 0.3363], ["H", 0.5, 0.3333, 0.3363], ["H", 0.6667, 0.6667, 0.3363], ["H", 0.8333, 0.0, 0.3363], ["H", 0.6667, 0.1667, 0.3363], ["H", 0.8333, 0.5, 0.3363], ["H", 0.0, 0.8333, 0.3363], ["H", 0.0, 0.3333, 0.3363], ["Si", 0.0054, 0.5017, 0.0014], ["Si", 0.1663, 0.8338, 0.0017], ["Si", 0.993, 0.9932, 0.0008], ["Si", 0.166, 0.3333, 0.0006], ["Si", 0.3334, 0.6675, 1.0], ["Si", 0.3333, 0.1696, 0.9992], ["Si", 0.5009, 0.5012, 0.001], ["Si", 0.6641, 0.8314, 0.9985], ["Si", 0.4987, 0.9955, 0.9991], ["Si", 0.67, 0.3372, 0.0002], ["Si", 0.8358, 0.6637, 0.0009], ["Si", 0.8338, 0.1643, 0.9984], ["C", 0.1697, 0.6688, 0.0147], ["C", 0.3343, 0.0028, 0.0125], ["C", 0.1639, 0.1641, 0.0129], ["C", 0.333, 0.5004, 0.0139], ["C", 0.5004, 0.8312, 0.0136], ["C", 0.5006, 0.3336, 0.0136], ["C", 0.6688, 0.6674, 0.0129], ["C", 0.8289, 0.9977, 0.0134], ["C", 0.6666, 0.1662, 0.0119], ["C", 0.8368, 0.4997, 0.0143], ["C", 0.9995, 0.8312, 0.0146], ["C", 0.9992, 0.3312, 0.0132], ["Si", 0.1675, 0.6671, 0.0547], ["Si", 0.3339, 0.001, 0.0538], ["Si", 0.1662, 0.1661, 0.0539], ["Si", 0.3332, 0.5004, 0.0543], ["Si", 0.5004, 0.8329, 0.054], ["Si", 0.5, 0.3331, 0.0542], ["Si", 0.667, 0.6673, 0.054], ["Si", 0.8319, 0.9995, 0.0539], ["Si", 0.6668, 0.1664, 0.0534], ["Si", 0.8339, 0.5, 0.0546], ["Si", 0.9998, 0.8328, 0.0547], ["Si", 0.9996, 0.3325, 0.0541], ["C", 0.1667, 0.5, 0.0676], ["C", 0.3333, 0.8333, 0.0676], ["C", 0.1667, 1.0, 0.0676], ["C", 0.3333, 0.3333, 0.0676], ["C", 0.5, 0.6667, 0.0676], ["C", 0.5, 0.1667, 0.0676], ["C", 0.6667, 0.5, 0.0676], ["C", 0.8333, 0.8333, 0.0676], ["C", 0.6667, 1.0, 0.0676], ["C", 0.8333, 0.3333, 0.0676], ["C", 0.0, 0.6667, 0.0676], ["C", 0.0, 0.1667, 0.0676], ["Si", 0.1667, 0.5, 0.1083], ["Si", 0.3333, 0.8333, 0.1083], ["Si", 0.1667, 1.0, 0.1083], ["Si", 0.3333, 0.3333, 0.1083], ["Si", 0.5, 0.6667, 0.1083], ["Si", 0.5, 0.1667, 0.1083], ["Si", 0.6667, 0.5, 0.1083], ["Si", 0.8333, 0.8333, 0.1083], ["Si", 0.6667, 1.0, 0.1083], ["Si", 0.8333, 0.3333, 0.1083], ["Si", 0.0, 0.6667, 0.1083], ["Si", 0.0, 0.1667, 0.1083], ["C", 0.1667, 0.6667, 0.1219], ["C", 0.3333, 0.0, 0.1219], ["C", 0.1667, 0.1667, 0.1219], ["C", 0.3333, 0.5, 0.1219], ["C", 0.5, 0.8333, 0.1219], ["C", 0.5, 0.3333, 0.1219], ["C", 0.6667, 0.6667, 0.1219], ["C", 0.8333, 0.0, 0.1219], ["C", 0.6667, 0.1667, 0.1219], ["C", 0.8333, 0.5, 0.1219], ["C", 0.0, 0.8333, 0.1219], ["C", 0.0, 0.3333, 0.1219], ["Si", 0.1667, 0.6667, 0.1625], ["Si", 0.3333, 0.0, 0.1625], ["Si", 0.1667, 0.1667, 0.1625], ["Si", 0.3333, 0.5, 0.1625], ["Si", 0.5, 0.8333, 0.1625], ["Si", 0.5, 0.3333, 0.1625], ["Si", 0.6667, 0.6667, 0.1625], ["Si", 0.8333, 0.0, 0.1625], ["Si", 0.6667, 0.1667, 0.1625], ["Si", 0.8333, 0.5, 0.1625], ["Si", 0.0, 0.8333, 0.1625], ["Si", 0.0, 0.3333, 0.1625], ["C", 1.0, 0.5, 0.1759], ["C", 0.1667, 0.8333, 0.1759], ["C", 0.0, 0.0, 0.1759], ["C", 0.1667, 0.3333, 0.1759], ["C", 0.3333, 0.6667, 0.1759], ["C", 0.3333, 0.1667, 0.1759], ["C", 0.5, 0.5, 0.1759], ["C", 0.6667, 0.8333, 0.1759], ["C", 0.5, 1.0, 0.1759], ["C", 0.6667, 0.3333, 0.1759], ["C", 0.8333, 0.6667, 0.1759], ["C", 0.8333, 0.1667, 0.1759], ["Si", 1.0, 0.5, 0.2167], ["Si", 0.1667, 0.8333, 0.2167], ["Si", 0.0, 0.0, 0.2167], ["Si", 0.1667, 0.3333, 0.2167], ["Si", 0.3333, 0.6667, 0.2167], ["Si", 0.3333, 0.1667, 0.2167], ["Si", 0.5, 0.5, 0.2167], ["Si", 0.6667, 0.8333, 0.2167], ["Si", 0.5, 1.0, 0.2167], ["Si", 0.6667, 0.3333, 0.2167], ["Si", 0.8333, 0.6667, 0.2167], ["Si", 0.8333, 0.1667, 0.2167], ["C", 0.1667, 0.6667, 0.2303], ["C", 0.3333, 0.0, 0.2303], ["C", 0.1667, 0.1667, 0.2303], ["C", 0.3333, 0.5, 0.2303], ["C", 0.5, 0.8333, 0.2303], ["C", 0.5, 0.3333, 0.2303], ["C", 0.6667, 0.6667, 0.2303], ["C", 0.8333, 0.0, 0.2303], ["C", 0.6667, 0.1667, 0.2303], ["C", 0.8333, 0.5, 0.2303], ["C", 0.0, 0.8333, 0.2303], ["C", 0.0, 0.3333, 0.2303], ["H", 0.1667, 0.6667, 0.2533], ["H", 0.3333, 0.0, 0.2533], ["H", 0.1667, 0.1667, 0.2533], ["H", 0.3333, 0.5, 0.2533], ["H", 0.5, 0.8333, 0.2533], ["H", 0.5, 0.3333, 0.2533], ["H", 0.6667, 0.6667, 0.2533], ["H", 0.8333, 0.0, 0.2533], ["H", 0.6667, 0.1667, 0.2533], ["H", 0.8333, 0.5, 0.2533], ["H", 0.0, 0.8333, 0.2533], ["H", 0.0, 0.3333, 0.2533], ["O", 0.0263, 0.8862, 0.9181], ["Ta", 0.9419, 0.2382, 0.8475], ["Ta", 0.1405, 0.6771, 0.6451], ["O", 0.8919, 0.8567, 0.8677], ["Ta", 0.1768, 0.3147, 0.7063], ["O", 0.3234, 0.3677, 0.6739], ["O", 0.49, 0.9683, 0.965], ["O", 0.7709, 0.3223, 0.6803], ["O", 0.1513, 0.3322, 0.6242], ["O", 0.4731, 0.3382, 0.8571], ["O", 0.0275, 0.1776, 0.9123], ["O", 0.7527, 0.7848, 0.7515], ["O", 0.6095, 0.0473, 0.7712], ["O", 0.5915, 0.7831, 0.7973], ["O", 0.3448, 0.2104, 0.624], ["O", 0.0251, 0.2124, 0.6779], ["O", 0.8175, 0.6796, 0.6237], ["O", 0.2356, 0.7239, 0.68], ["Ta", 0.5048, 0.8425, 0.9341], ["O", 0.6058, 0.3399, 0.9103], ["O", 0.6341, 0.0268, 0.9197], ["O", 0.3017, 0.6721, 0.6252], ["O", 0.2237, 0.7579, 0.8465], ["Ta", 0.7756, 0.4733, 0.9314], ["Ta", 0.6976, 0.7039, 0.6525], ["O", 0.4813, 0.2042, 0.6716], ["O", 0.8435, 0.1582, 0.9635], ["Ta", 0.6194, 0.2256, 0.761], ["Ta", 0.6889, 0.7925, 0.871], ["O", 0.6517, 0.3241, 0.6254], ["O", 0.2512, 0.1224, 0.7767], ["Ge", 0.3342, 0.3504, 0.9504], ["O", 0.2002, 0.8583, 0.7916], ["O", 0.6863, 0.4133, 0.7407], ["O", 0.8572, 0.0508, 0.7841], ["O", 0.3365, 0.5965, 0.818], ["Ta", 0.8467, 0.5149, 0.6961], ["O", 0.2384, 0.0993, 0.8896], ["Ta", 0.423, 0.2745, 0.8917], ["O", 0.0427, 0.9802, 0.7286], ["Ta", 0.6541, 0.975, 0.8054], ["O", 0.8385, 0.6576, 0.9654], ["O", 0.2122, 0.8607, 0.7299], ["O", 0.3278, 0.6747, 0.9642], ["Ta", 0.8525, 0.816, 0.937], ["O", 0.3342, 0.1923, 0.9636], ["Ta", 0.2496, 0.0533, 0.7399], ["O", 0.8476, 0.3431, 0.9233], ["Ta", 0.2325, 0.6901, 0.7218], ["O", 0.01, 0.5046, 0.6237], ["O", 0.0004, 0.0301, 0.6257], ["Ta", 0.8389, 0.1639, 0.9213], ["O", 0.5392, 0.2534, 0.794], ["O", 0.8178, 0.9384, 0.9113], ["O", 0.4907, 0.4965, 0.9657], ["O", 0.6669, 0.8219, 0.6244], ["Ge", 0.5765, 0.8703, 0.6983], ["O", 0.5203, 0.0319, 0.625], ["O", 0.0681, 0.3463, 0.8097], ["O", 0.0073, 0.5483, 0.7159], ["O", 0.1588, 0.8246, 0.9661], ["Ta", 0.1645, 0.5673, 0.8322], ["O", 0.0337, 0.1313, 0.8537], ["Ge", 0.3011, 0.9106, 0.8236], ["O", 0.0704, 0.4343, 0.862], ["O", 0.4386, 0.8012, 0.7237], ["O", 0.2406, 0.5072, 0.7121], ["O", 0.8526, 0.8367, 0.6745], ["Ta", 0.855, 0.8598, 0.7169], ["O", 0.8254, 0.1851, 0.8796], ["O", 0.5115, 0.5139, 0.6242], ["O", 0.4555, 0.1264, 0.7371], ["Ta", 0.5105, 0.5747, 0.8058], ["O", 0.5507, 0.7542, 0.9032], ["O", 0.6949, 0.5771, 0.8008], ["O", 0.3029, 0.0718, 0.8327], ["O", 0.653, 0.8199, 0.9623], ["O", 0.8398, 0.1746, 0.6267], ["Ge", 0.0035, 0.184, 0.6409], ["O", 0.8336, 0.3036, 0.7635], ["O", 0.1642, 0.838, 0.6243], ["O", 0.3563, 0.381, 0.9137], ["Ge", 0.0731, 0.6831, 0.7797], ["O", 0.9593, 0.6273, 0.6661], ["Ta", 0.6234, 0.1724, 0.6561], ["O", 0.6869, 0.3667, 0.9657], ["O", 0.7925, 0.1828, 0.8203], ["O", 0.9861, 0.6132, 0.9192], ["O", 0.1797, 0.6276, 0.7609], ["O", 0.0191, 0.5674, 0.8095], ["Ta", 0.9597, 0.2442, 0.7762], ["O", 0.7461, 0.6335, 0.9163], ["O", 0.7535, 0.9624, 0.7126], ["O", 0.0297, 0.518, 0.9668], ["Ta", 0.46, 0.3547, 0.653], ["O", 0.0662, 0.2631, 0.7421], ["O", 0.5881, 0.6375, 0.847], ["Ta", 0.0324, 0.0286, 0.8895], ["O", 0.3159, 0.7828, 0.9176], ["O", 0.5117, 0.5409, 0.7648], ["Ge", 0.3648, 0.2121, 0.8072], ["O", 0.1785, 0.341, 0.9651], ["O", 0.5642, 0.7274, 0.6778], ["Ta", 0.1495, 0.6825, 0.9415], ["O", 0.3625, 0.3701, 0.8109], ["O", 0.643, 0.5104, 0.6696], ["O", 0.9599, 0.9573, 0.967], ["O", 0.804, 0.6536, 0.7149], ["O", 0.2774, 0.2195, 0.719], ["O", 0.9242, 0.6753, 0.7654], ["Ta", 0.7146, 0.5936, 0.76], ["O", 0.5838, 0.0136, 0.6791], ["O", 0.6929, 0.9302, 0.8472], ["O", 0.4799, 0.9551, 0.8209]]}, "structure_after_r2scan": {"lattice_angstrom": [[9.228, 5.328, 0.0], [-9.228, 5.328, 0.0], [0.0, 0.0, 46.48]], "sites_fractional": [["Si", 0.9995, 0.4995, 0.5885], ["Si", 0.1662, 0.8367, 0.5887], ["Si", 0.9996, 0.0042, 0.5901], ["Si", 0.1652, 0.3342, 0.5891], ["Si", 0.3295, 0.6683, 0.59], ["Si", 0.3346, 0.1726, 0.5891], ["Si", 0.5022, 0.5023, 0.5889], ["Si", 0.666, 0.8305, 0.5899], ["Si", 0.5025, 0.0028, 0.59], ["Si", 0.6643, 0.3322, 0.5901], ["Si", 0.8315, 0.6678, 0.589], ["Si", 0.8324, 0.1672, 0.5897], ["C", 0.1649, 0.6687, 0.5752], ["C", 0.3347, 0.0033, 0.5769], ["C", 0.1662, 0.1681, 0.5758], ["C", 0.3329, 0.5018, 0.5771], ["C", 0.4993, 0.8337, 0.5771], ["C", 0.5014, 0.3359, 0.5754], ["C", 0.6659, 0.667, 0.5749], ["C", 0.8317, 0.0006, 0.5766], ["C", 0.6682, 0.1684, 0.5762], ["C", 0.8319, 0.4996, 0.5767], ["C", 0.9996, 0.837, 0.5767], ["C", 0.9984, 0.3325, 0.5757], ["Si", 0.1664, 0.6671, 0.5351], ["Si", 0.3337, 0.0005, 0.5357], ["Si", 0.1664, 0.1667, 0.5354], ["Si", 0.3332, 0.5003, 0.5358], ["Si", 0.4998, 0.8332, 0.536], ["Si", 0.5006, 0.334, 0.5353], ["Si", 0.6663, 0.6665, 0.5351], ["Si", 0.8329, 0.0, 0.5357], ["Si", 0.6674, 0.1671, 0.5355], ["Si", 0.8326, 0.4995, 0.5357], ["Si", 0.9999, 0.8343, 0.5356], ["Si", 0.9993, 0.3327, 0.5353], ["C", 0.1667, 0.5, 0.522], ["C", 0.3333, 0.8333, 0.522], ["C", 0.1667, 1.0, 0.522], ["C", 0.3333, 0.3333, 0.522], ["C", 0.5, 0.6667, 0.522], ["C", 0.5, 0.1667, 0.522], ["C", 0.6667, 0.5, 0.522], ["C", 0.8333, 0.8333, 0.522], ["C", 0.6667, 1.0, 0.522], ["C", 0.8333, 0.3333, 0.522], ["C", 0.0, 0.6667, 0.522], ["C", 0.0, 0.1667, 0.522], ["Si", 0.1667, 0.5, 0.4813], ["Si", 0.3333, 0.8333, 0.4813], ["Si", 0.1667, 1.0, 0.4813], ["Si", 0.3333, 0.3333, 0.4813], ["Si", 0.5, 0.6667, 0.4813], ["Si", 0.5, 0.1667, 0.4813], ["Si", 0.6667, 0.5, 0.4813], ["Si", 0.8333, 0.8333, 0.4813], ["Si", 0.6667, 1.0, 0.4813], ["Si", 0.8333, 0.3333, 0.4813], ["Si", 0.0, 0.6667, 0.4813], ["Si", 0.0, 0.1667, 0.4813], ["C", 0.1667, 0.6667, 0.4677], ["C", 0.3333, 0.0, 0.4677], ["C", 0.1667, 0.1667, 0.4677], ["C", 0.3333, 0.5, 0.4677], ["C", 0.5, 0.8333, 0.4677], ["C", 0.5, 0.3333, 0.4677], ["C", 0.6667, 0.6667, 0.4677], ["C", 0.8333, 0.0, 0.4677], ["C", 0.6667, 0.1667, 0.4677], ["C", 0.8333, 0.5, 0.4677], ["C", 0.0, 0.8333, 0.4677], ["C", 0.0, 0.3333, 0.4677], ["Si", 0.1667, 0.6667, 0.4271], ["Si", 0.3333, 0.0, 0.4271], ["Si", 0.1667, 0.1667, 0.4271], ["Si", 0.3333, 0.5, 0.4271], ["Si", 0.5, 0.8333, 0.4271], ["Si", 0.5, 0.3333, 0.4271], ["Si", 0.6667, 0.6667, 0.4271], ["Si", 0.8333, 0.0, 0.4271], ["Si", 0.6667, 0.1667, 0.4271], ["Si", 0.8333, 0.5, 0.4271], ["Si", 0.0, 0.8333, 0.4271], ["Si", 0.0, 0.3333, 0.4271], ["C", 1.0, 0.5, 0.4137], ["C", 0.1667, 0.8333, 0.4137], ["C", 0.0, 0.0, 0.4137], ["C", 0.1667, 0.3333, 0.4137], ["C", 0.3333, 0.6667, 0.4137], ["C", 0.3333, 0.1667, 0.4137], ["C", 0.5, 0.5, 0.4137], ["C", 0.6667, 0.8333, 0.4137], ["C", 0.5, 1.0, 0.4137], ["C", 0.6667, 0.3333, 0.4137], ["C", 0.8333, 0.6667, 0.4137], ["C", 0.8333, 0.1667, 0.4137], ["Si", 1.0, 0.5, 0.3729], ["Si", 0.1667, 0.8333, 0.3729], ["Si", 0.0, 0.0, 0.3729], ["Si", 0.1667, 0.3333, 0.3729], ["Si", 0.3333, 0.6667, 0.3729], ["Si", 0.3333, 0.1667, 0.3729], ["Si", 0.5, 0.5, 0.3729], ["Si", 0.6667, 0.8333, 0.3729], ["Si", 0.5, 1.0, 0.3729], ["Si", 0.6667, 0.3333, 0.3729], ["Si", 0.8333, 0.6667, 0.3729], ["Si", 0.8333, 0.1667, 0.3729], ["C", 0.1667, 0.6667, 0.3593], ["C", 0.3333, 0.0, 0.3593], ["C", 0.1667, 0.1667, 0.3593], ["C", 0.3333, 0.5, 0.3593], ["C", 0.5, 0.8333, 0.3593], ["C", 0.5, 0.3333, 0.3593], ["C", 0.6667, 0.6667, 0.3593], ["C", 0.8333, 0.0, 0.3593], ["C", 0.6667, 0.1667, 0.3593], ["C", 0.8333, 0.5, 0.3593], ["C", 0.0, 0.8333, 0.3593], ["C", 0.0, 0.3333, 0.3593], ["H", 0.1667, 0.6667, 0.3363], ["H", 0.3333, 0.0, 0.3363], ["H", 0.1667, 0.1667, 0.3363], ["H", 0.3333, 0.5, 0.3363], ["H", 0.5, 0.8333, 0.3363], ["H", 0.5, 0.3333, 0.3363], ["H", 0.6667, 0.6667, 0.3363], ["H", 0.8333, 0.0, 0.3363], ["H", 0.6667, 0.1667, 0.3363], ["H", 0.8333, 0.5, 0.3363], ["H", 0.0, 0.8333, 0.3363], ["H", 0.0, 0.3333, 0.3363], ["Si", 0.0045, 0.5004, 0.0014], ["Si", 0.1664, 0.8322, 0.0015], ["Si", 0.9931, 0.9922, 0.0011], ["Si", 0.1658, 0.3319, 0.0005], ["Si", 0.333, 0.6652, 0.0], ["Si", 0.3333, 0.1673, 0.9993], ["Si", 0.5004, 0.4994, 0.0009], ["Si", 0.6644, 0.83, 0.9989], ["Si", 0.4994, 0.9941, 0.9987], ["Si", 0.6701, 0.3356, 1.0], ["Si", 0.8356, 0.6619, 0.0013], ["Si", 0.834, 0.163, 0.9984], ["C", 0.1692, 0.6673, 0.0146], ["C", 0.3347, 0.0009, 0.0123], ["C", 0.1638, 0.1627, 0.0129], ["C", 0.333, 0.499, 0.0139], ["C", 0.5002, 0.8298, 0.0135], ["C", 0.5011, 0.3323, 0.0135], ["C", 0.6684, 0.6658, 0.0129], ["C", 0.8292, 0.9971, 0.0136], ["C", 0.6666, 0.1649, 0.0116], ["C", 0.8362, 0.4979, 0.0144], ["C", 0.0, 0.8301, 0.0146], ["C", 0.9992, 0.3304, 0.013], ["Si", 0.1674, 0.6669, 0.0546], ["Si", 0.3339, 0.0006, 0.0537], ["Si", 0.166, 0.1658, 0.0539], ["Si", 0.3332, 0.5002, 0.0543], ["Si", 0.5003, 0.8326, 0.054], ["Si", 0.5002, 0.3328, 0.054], ["Si", 0.6668, 0.6668, 0.054], ["Si", 0.8318, 0.9994, 0.054], ["Si", 0.6667, 0.1661, 0.0533], ["Si", 0.8339, 0.4996, 0.0545], ["Si", 1.0, 0.8326, 0.0547], ["Si", 0.9995, 0.3323, 0.054], ["C", 0.1667, 0.5, 0.0676], ["C", 0.3333, 0.8333, 0.0676], ["C", 0.1667, 1.0, 0.0676], ["C", 0.3333, 0.3333, 0.0676], ["C", 0.5, 0.6667, 0.0676], ["C", 0.5, 0.1667, 0.0676], ["C", 0.6667, 0.5, 0.0676], ["C", 0.8333, 0.8333, 0.0676], ["C", 0.6667, 1.0, 0.0676], ["C", 0.8333, 0.3333, 0.0676], ["C", 0.0, 0.6667, 0.0676], ["C", 0.0, 0.1667, 0.0676], ["Si", 0.1667, 0.5, 0.1083], ["Si", 0.3333, 0.8333, 0.1083], ["Si", 0.1667, 1.0, 0.1083], ["Si", 0.3333, 0.3333, 0.1083], ["Si", 0.5, 0.6667, 0.1083], ["Si", 0.5, 0.1667, 0.1083], ["Si", 0.6667, 0.5, 0.1083], ["Si", 0.8333, 0.8333, 0.1083], ["Si", 0.6667, 1.0, 0.1083], ["Si", 0.8333, 0.3333, 0.1083], ["Si", 0.0, 0.6667, 0.1083], ["Si", 0.0, 0.1667, 0.1083], ["C", 0.1667, 0.6667, 0.1219], ["C", 0.3333, 0.0, 0.1219], ["C", 0.1667, 0.1667, 0.1219], ["C", 0.3333, 0.5, 0.1219], ["C", 0.5, 0.8333, 0.1219], ["C", 0.5, 0.3333, 0.1219], ["C", 0.6667, 0.6667, 0.1219], ["C", 0.8333, 0.0, 0.1219], ["C", 0.6667, 0.1667, 0.1219], ["C", 0.8333, 0.5, 0.1219], ["C", 0.0, 0.8333, 0.1219], ["C", 0.0, 0.3333, 0.1219], ["Si", 0.1667, 0.6667, 0.1625], ["Si", 0.3333, 0.0, 0.1625], ["Si", 0.1667, 0.1667, 0.1625], ["Si", 0.3333, 0.5, 0.1625], ["Si", 0.5, 0.8333, 0.1625], ["Si", 0.5, 0.3333, 0.1625], ["Si", 0.6667, 0.6667, 0.1625], ["Si", 0.8333, 0.0, 0.1625], ["Si", 0.6667, 0.1667, 0.1625], ["Si", 0.8333, 0.5, 0.1625], ["Si", 0.0, 0.8333, 0.1625], ["Si", 0.0, 0.3333, 0.1625], ["C", 1.0, 0.5, 0.1759], ["C", 0.1667, 0.8333, 0.1759], ["C", 0.0, 0.0, 0.1759], ["C", 0.1667, 0.3333, 0.1759], ["C", 0.3333, 0.6667, 0.1759], ["C", 0.3333, 0.1667, 0.1759], ["C", 0.5, 0.5, 0.1759], ["C", 0.6667, 0.8333, 0.1759], ["C", 0.5, 1.0, 0.1759], ["C", 0.6667, 0.3333, 0.1759], ["C", 0.8333, 0.6667, 0.1759], ["C", 0.8333, 0.1667, 0.1759], ["Si", 1.0, 0.5, 0.2167], ["Si", 0.1667, 0.8333, 0.2167], ["Si", 0.0, 0.0, 0.2167], ["Si", 0.1667, 0.3333, 0.2167], ["Si", 0.3333, 0.6667, 0.2167], ["Si", 0.3333, 0.1667, 0.2167], ["Si", 0.5, 0.5, 0.2167], ["Si", 0.6667, 0.8333, 0.2167], ["Si", 0.5, 1.0, 0.2167], ["Si", 0.6667, 0.3333, 0.2167], ["Si", 0.8333, 0.6667, 0.2167], ["Si", 0.8333, 0.1667, 0.2167], ["C", 0.1667, 0.6667, 0.2303], ["C", 0.3333, 0.0, 0.2303], ["C", 0.1667, 0.1667, 0.2303], ["C", 0.3333, 0.5, 0.2303], ["C", 0.5, 0.8333, 0.2303], ["C", 0.5, 0.3333, 0.2303], ["C", 0.6667, 0.6667, 0.2303], ["C", 0.8333, 0.0, 0.2303], ["C", 0.6667, 0.1667, 0.2303], ["C", 0.8333, 0.5, 0.2303], ["C", 0.0, 0.8333, 0.2303], ["C", 0.0, 0.3333, 0.2303], ["H", 0.1667, 0.6667, 0.2533], ["H", 0.3333, 0.0, 0.2533], ["H", 0.1667, 0.1667, 0.2533], ["H", 0.3333, 0.5, 0.2533], ["H", 0.5, 0.8333, 0.2533], ["H", 0.5, 0.3333, 0.2533], ["H", 0.6667, 0.6667, 0.2533], ["H", 0.8333, 0.0, 0.2533], ["H", 0.6667, 0.1667, 0.2533], ["H", 0.8333, 0.5, 0.2533], ["H", 0.0, 0.8333, 0.2533], ["H", 0.0, 0.3333, 0.2533], ["O", 0.0269, 0.8778, 0.9211], ["Ta", 0.9596, 0.2268, 0.8486], ["Ta", 0.1443, 0.6709, 0.6447], ["O", 0.905, 0.8426, 0.8699], ["Ta", 0.1858, 0.2949, 0.7069], ["O", 0.326, 0.3427, 0.6736], ["O", 0.4929, 0.9659, 0.9645], ["O", 0.7812, 0.3121, 0.6785], ["O", 0.1499, 0.3263, 0.6245], ["O", 0.4589, 0.3331, 0.8589], ["O", 0.0326, 0.1671, 0.9132], ["O", 0.799, 0.7771, 0.7552], ["O", 0.6283, 0.0252, 0.7706], ["O", 0.6149, 0.7649, 0.7985], ["O", 0.3447, 0.1995, 0.6237], ["O", 0.0296, 0.1975, 0.6784], ["O", 0.8221, 0.6709, 0.6235], ["O", 0.2371, 0.7061, 0.6798], ["Ta", 0.5082, 0.8394, 0.934], ["O", 0.6167, 0.3398, 0.9092], ["O", 0.6388, 0.0225, 0.919], ["O", 0.3047, 0.6682, 0.6248], ["O", 0.2556, 0.7434, 0.8482], ["Ta", 0.7824, 0.4692, 0.9313], ["Ta", 0.6979, 0.689, 0.652], ["O", 0.4886, 0.187, 0.6711], ["O", 0.8439, 0.1545, 0.9633], ["Ta", 0.6351, 0.1996, 0.7592], ["Ta", 0.7017, 0.777, 0.8727], ["O", 0.6486, 0.314, 0.6254], ["O", 0.2597, 0.0879, 0.7754], ["Ge", 0.3331, 0.345, 0.9508], ["O", 0.2313, 0.8353, 0.7925], ["O", 0.7046, 0.394, 0.7402], ["O", 0.8779, 0.033, 0.7839], ["O", 0.3605, 0.5742, 0.8192], ["Ta", 0.8533, 0.4986, 0.6962], ["O", 0.2454, 0.083, 0.8912], ["Ta", 0.4261, 0.2644, 0.8931], ["O", 0.0638, 0.9727, 0.7233], ["Ta", 0.6784, 0.9578, 0.8055], ["O", 0.8379, 0.6538, 0.9657], ["O", 0.2183, 0.8382, 0.7305], ["O", 0.3269, 0.6708, 0.9641], ["Ta", 0.8484, 0.8098, 0.9385], ["O", 0.3341, 0.188, 0.9637], ["Ta", 0.2653, 0.0363, 0.7376], ["O", 0.8538, 0.338, 0.9227], ["Ta", 0.2369, 0.6671, 0.7212], ["O", 0.0106, 0.5007, 0.6236], ["O", 0.9998, 0.0236, 0.6257], ["Ta", 0.8439, 0.1574, 0.9212], ["O", 0.5513, 0.2236, 0.7918], ["O", 0.821, 0.9315, 0.9108], ["O", 0.4889, 0.4933, 0.9655], ["O", 0.6709, 0.8137, 0.6245], ["Ge", 0.5828, 0.8529, 0.6979], ["O", 0.5222, 0.0206, 0.6248], ["O", 0.0899, 0.3327, 0.8113], ["O", 0.0153, 0.5287, 0.715], ["O", 0.1609, 0.8227, 0.9658], ["Ta", 0.1917, 0.5498, 0.8342], ["O", 0.0446, 0.1155, 0.8548], ["Ge", 0.328, 0.8932, 0.8248], ["O", 0.0962, 0.4196, 0.8642], ["O", 0.4427, 0.785, 0.7225], ["O", 0.2513, 0.488, 0.7115], ["O", 0.8493, 0.816, 0.6754], ["Ta", 0.8682, 0.8443, 0.7179], ["O", 0.8344, 0.1803, 0.8792], ["O", 0.5147, 0.5041, 0.6245], ["O", 0.4702, 0.1035, 0.7351], ["Ta", 0.534, 0.5551, 0.8064], ["O", 0.5557, 0.7474, 0.9037], ["O", 0.7123, 0.5483, 0.8018], ["O", 0.3252, 0.0549, 0.8325], ["O", 0.6541, 0.817, 0.9625], ["O", 0.8397, 0.1694, 0.6271], ["Ge", 0.0053, 0.1769, 0.6413], ["O", 0.8496, 0.2834, 0.7636], ["O", 0.1644, 0.8321, 0.6245], ["O", 0.3552, 0.3694, 0.914], ["Ge", 0.0977, 0.6627, 0.7813], ["O", 0.964, 0.619, 0.6671], ["Ta", 0.6323, 0.1576, 0.6553], ["O", 0.688, 0.3623, 0.9651], ["O", 0.8176, 0.1686, 0.8192], ["O", 0.9902, 0.6107, 0.9186], ["O", 0.1916, 0.6004, 0.7604], ["O", 0.0467, 0.5525, 0.8119], ["Ta", 0.9768, 0.2288, 0.778], ["O", 0.7495, 0.6306, 0.916], ["O", 0.7521, 0.9318, 0.7152], ["O", 0.0252, 0.5166, 0.9665], ["Ta", 0.4669, 0.3382, 0.6525], ["O", 0.0815, 0.2474, 0.7436], ["O", 0.6113, 0.6242, 0.8476], ["Ta", 0.0411, 0.0159, 0.8915], ["O", 0.3204, 0.7828, 0.9177], ["O", 0.5425, 0.538, 0.7649], ["Ge", 0.3775, 0.1843, 0.8049], ["O", 0.1784, 0.3389, 0.965], ["O", 0.5608, 0.7103, 0.6765], ["Ta", 0.1529, 0.6807, 0.9416], ["O", 0.3856, 0.3474, 0.8072], ["O", 0.6472, 0.4975, 0.6695], ["O", 0.9573, 0.9551, 0.9674], ["O", 0.8097, 0.6362, 0.7158], ["O", 0.2997, 0.2148, 0.7205], ["O", 0.9457, 0.6462, 0.7666], ["Ta", 0.7399, 0.576, 0.7608], ["O", 0.6039, 0.004, 0.6789], ["O", 0.7128, 0.9144, 0.8476], ["O", 0.5086, 0.9466, 0.8214]]}, "definitions": "The barrier for holes is the channel's valence edge less the insulator's, and that for electrons is the insulator's conduction edge less the channel's. By our own rule, the glass's valence edge passes over one filled level for every 20 anions, which in oxides usually puts it 0.2 to 0.7 eV under the highest, and with nitrogen can put it further. Its conduction edge passes over up to as many empty levels that are spread over fewer than ten atoms.", "run_times": ["r²SCAN and HSE06 on the channel's crystal (8 atoms): 8 s on 16 vCPUs (Intel Xeon).", "melt, quench and vibrations of the glass with PET-MAD, 6 runs (102 atoms): 1,553 to 2,145 s each on 4 vCPUs (AMD EPYC).", "r²SCAN relaxation of the glass in the DFT code, 6 runs (102 atoms): 282 to 823 s each on 16 vCPUs (Intel Xeon).", "levels of the glass in the DFT code, once with HSE06 and twice with dielectric-dependent PBE0, 6 runs (102 atoms): 458 to 1,643 s each on 16 vCPUs (Intel Xeon).", "melt and quench of the insulator on the channel with PET-MAD, 10 runs (282 atoms): 891 to 1,731 s each on 16 vCPUs (AMD EPYC, Intel Xeon).", "r²SCAN relaxation of the stack in the DFT code, 10 runs (378 atoms): 292 to 641 s each on 16 vCPUs (Intel Xeon)."]}